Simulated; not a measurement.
{"formula": "Y2IrPdIn4", "space_group": "Amm2", "property": "Mössbauer parameters", "of": {"nucleus": "193Ir"}, "method": {"name": "r²SCAN", "program": "dft", "known_error": "These runs use's own PAW data, which differ from the ground state's."}, "notes": ["Spin–orbit coupling is left out, which can move the gradients at and beside Ir and In. In our tests it moved some heavy elements' by next to nothing, and Bi's in Bi₂Se₃ by over half.", "Where the asymmetry is near 1, the signs and Vzz's axis say little."], "structure": {"cell": {"a": 7.611, "b": 4.411, "c": 10.437}, "sites": [["Y", "2a", 0, 0, 0], ["Y", "2b", 0.5, 0, 0.1442], ["Ir", "2a", 0, 0, 0.2872], ["Pd", "2b", 0.5, 0, 0.8601], ["In", "4c", 0.1995, 0, 0.7136], ["In", "4c", 0.2997, 0, 0.433]], "relaxed_in": "r²SCAN", "starting_structure": "a calculated one from the Open Quantum Materials Database"}, "values": {"sites": {"Ir": {"isomer_shift_mm_per_s": -0.09, "quadrupole_splitting_mm_per_s": 1.52, "Vzz_1e21_V_per_m2": 8.58, "asymmetry": 0.97}}}, "ground_state": {"method": "r²SCAN", "program": "dft", "energy_above_hull_meV_per_atom": 7, "magnetic_order": "none"}, "notes_on_the_results": {"notes": ["The parameters are for atoms at rest. Velocities are for the γ ray of 73 keV. The splitting has the sign of eQVzz, for the ground level's tabulated quadrupole moment Q of +751 mb (Stone, IAEA, INDC(NDS)-0833, 2021).", "At Ir the asymmetry is so near 1 that the quadrupole splitting and Vzz have no sign.", "By Löwdin's projections in the DFT code, Ir's d orbitals hold 8.20 electrons, and dxy + dx²−y² − (dxz + dyz)/2 − dz² is +0.08, with z along the axis of Vzz. These counts move charge from anions to cations, so they compare only between sites with like neighbours, and to about 0.03 electron. A positive imbalance makes Vzz more positive, but uneven p orbitals, which aren't counted, often outweigh it.", "The isomer shift is against Ir metal, from the density at the nucleus by a straight line that is fitted to the measured shifts of 7 sites. So few sites make the known error itself unsure, and five of them are complex ions, which we calculated in salts of our own choice."]}, "run_times": {"this_property": ["r²SCAN single point with electric field gradients (8 atoms, 2,240 k-points): 4.1 min on 4 vCPUs (Intel Xeon).", "r²SCAN single point with electric field gradients on a coarser k-mesh as a check (8 atoms, 1,080 k-points): 59 s on 4 vCPUs (Intel Xeon).", "r²SCAN single point (8 atoms, 540 k-points): 51 s on 4 vCPUs (AMD EPYC).", "Together these used 24 vCPU-minutes."]}}